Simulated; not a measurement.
{"formula": "MgWFe4", "space_group": "F-43m", "property": "magnetic ground state among collinear orders", "method": {"name": "r²SCAN", "program": "dft", "known_error": "On metals of V to Ni other than oxides and halides in our tests, it told rightly whether a magnet has a net moment or is an antiferromagnet in 82 of 96, made strong magnets' net moments 14% too large on average, and gave moments to 13 of 22 that have no magnetic order. Its competing phases and elements may have used any of our builds. Put on one zero, their energies agreed within 0.13 meV per atom in nine of ten, but about one magnetic run in fifty ended in another state."}, "notes": ["The moments are spins alone, and a site's is that within a sphere whose radius is about 0.4 of its atom's shortest bond.", "The values with spin–orbit coupling rest on a further run, with no atom moved and the spins started along c. All the others leave it out.", "The polarisation is averaged over about 0.1 eV.", "Moments that are too large can reverse the polarisation's sign, as they do in iron.", "r²SCAN puts the magnetic metals Cr, Fe and Co too low in energy beside many of their compounds, so one that has been made can seem unstable, most of all where that element is among its competing phases.", "In our tests r²SCAN made most magnetic metals' net moments too large, a few by over half. A weak moment can be several times too large, and even a large one may not be real.", "The magnetic orders were compared without spin–orbit coupling, which is strong on W, and can change which is lowest."], "caution": "Some of these results are doubtful; see the notes after them.", "structure": {"cell": {"a": 6.791}, "sites": [["Mg", "4a", 0, 0, 0], ["W", "4c", 0.25, 0.25, 0.25], ["Fe", "16e", 0.6254, 0.6254, 0.6254]], "relaxed_in": "r²SCAN", "starting_structure": "a calculated one from the Alexandria database"}, "values": {"magnetic_order": "ferrimagnetic", "kind_of_order_is_decided_in_this_method": true, "net_moment_μB_per_formula_unit": 7.8, "magnetisation_T": 1.16, "site_moments_μB": {"Mg": -0.1, "W": -1.01, "Fe": 2.39}, "spin_polarisation_at_fermi_level_percent": 26, "with_spin_orbit": {"sizes_of_spin_moments_μB": {"W": 0.99, "Fe": 2.39}, "net_spin_moment_μB_per_formula_unit": 7.81}, "without_it_on_the_same_k_points": {"sizes_of_spin_moments_μB": {"W": 1.01, "Fe": 2.39}, "net_spin_moment_μB_per_formula_unit": 7.79}, "list_of_orders": [{"order": "the ground state's order (spins opposed in none of the Fe–Fe pairs at 2.39 Å, none at 2.41 Å and all of the Fe–W pairs at 2.82 Å)", "energy_meV_per_magnetic_atom": 0}, {"order": "spins opposed in half of the Fe–Fe pairs at 2.39 Å, none at 2.41 Å and 3/4 of the Fe–W pairs at 2.82 Å (0.4 μB on W)", "energy_meV_per_magnetic_atom": 97}, {"order": "spins opposed in 2/3 of the Fe–Fe pairs at 2.39 Å and none at 2.41 Å (no moment on W)", "energy_meV_per_magnetic_atom": 151}]}, "ground_state": {"method": "r²SCAN", "program": "dft", "energy_above_hull_meV_per_atom": 199}, "notes_on_the_results": {"notes": ["By their coarse meshes of k-points, the list's energies can be several meV off.", "This is the lowest state found from 15 collinear starts. The list's distances and energies, per Fe, are from rougher runs with fewer k-points, on the structure relaxed from parallel spins. Some spins of a parallel start turned over by themselves, so there is no relaxed parallel state to compare with. The list leaves out further states, from +188 up."]}}